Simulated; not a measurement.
{"formula": "Mo2Co3Ir3", "space_group": "Amm2", "property": "magnetocrystalline anisotropy and orbital moments", "method": {"name": "r²SCAN with spin–orbit coupling, in the projected form, by second variation, summed by tetrahedra, without the spins' canting", "program": "dft", "known_error": "On 20 ferromagnetic metals in our tests, given their measured structures and orders, it had the measured easy direction for 16 and the anisotropy constant within a factor of two for 10, but another order can reverse its sign. r²SCAN has no unique form for spins that can tilt. On 60 random magnets with small cells, in the DFT code but with smearing, older PAW data and coarser k-meshes, the spin–orbit part in its multicollinear form, which we trust less, differed from the projected form's by a median of 21%, and had the other sign for 6."}, "notes": ["With so heavy an element, second variation can be a third off a self-consistent result.", "The anisotropy is for 0 K, and includes the dipolar energy. We haven't tested the orbital moments against measurements.", "The remaining notes are on the crystal's structure and ground state.", "r²SCAN puts the magnetic metals Cr, Fe and Co too low in energy beside many of their compounds, so one that has been made can seem unstable, most of all where that element is among its competing phases.", "r²SCAN can give a metal moments that are too large, or that the real one lacks, and can choose the wrong order."], "structure": {"cell": {"a": 4.289, "b": 5.391, "c": 9.15}, "sites": [["Mo", "2a", 0, 0, 0], ["Mo", "2b", 0.5, 0, 0.3319], ["Co", "2a", 0, 0, 0.4942], ["Co", "4e", 0.5, 0.2436, 0.576], ["Ir", "2b", 0.5, 0, 0.8295], ["Ir", "4d", 0, 0.247, 0.7398]], "relaxed_in": "r²SCAN", "starting_structure": "a calculated one from the Open Quantum Materials Database"}, "values": {"anisotropy_constant_MJ_per_m3": 1.06, "anisotropy_energy_meV_per_magnetic_atom": 0.23, "easy_axis": "a", "hard_axis": "c", "direction_is_clear_of_the_k_point_error": true, "orbital_moments_μB": {"spins along a": {"Mo1": -0.019, "Mo2": 0.007, "Co1": 0.042, "Co2": 0.05, "Ir1": 0.01, "Ir2": 0.0}, "spins along b": {"Mo1": -0.01, "Mo2": -0.012, "Co1": 0.043, "Co2": 0.044, "Ir1": 0.023, "Ir2": 0.003}}}, "ground_state": {"method": "r²SCAN", "program": "dft", "energy_above_hull_meV_per_atom": 81, "magnetic_order": "antiferromagnetic"}, "notes_on_the_results": {"notes": ["In the calculated order, spins are parallel out to 4.29 Å, and opposed in all of the Co2–Co2 pairs at 4.58 Å and in all of the Co1–Co2 pairs at 4.60 Å. An element's sites are numbered as they come in the structure. The real crystal's pattern can be another.", "Spin–orbit coupling is added to the collinear state by second variation. In r²SCAN the spin moments within atomic spheres are Mo2 ±0.04, Co1 ±1.46, Co2 ±1.55 μB.", "The easiest direction is a. Spins along b cost 0.234 meV per magnetic atom more, and along c, the hardest, 0.256. The barrier between the first two is K = 1.06 MJ/m³, to within about 0.12 from the k-points and how they are summed.", "In meV per magnetic atom, the energy along b less that along a is made of +0.286 from spin–orbit coupling in second variation with smearing, −0.052 from removing the smearing and +0.000 from the dipolar fields between the atoms (without a sample's shape). Half the change in each element's spin–orbit energy is Mo −0.080, Co −0.099, Ir +0.430. That splits what two elements cause together equally between them, and would add up to the first part if second order were exact.", "Orbital moments are means over a site's atoms, projected on orthogonalised (Löwdin) atomic orbitals, in second variation, and positive where parallel to the atom's spin.", "The dipolar part is summed over the spin density of the run without spin–orbit coupling. It leaves out each atom's field on itself, taking an atom to be all the points that lie nearest to it.", "In its projected form, r²SCAN sees the spin density only along the direction that is being tested, so a tilt of the spins away from that direction has no exchange field. Symmetry lets the spins cant when they lie along some of these directions. The projected form leaves out the energy of that canting, which can exceed the whole anisotropy, and reverse its sign.", "The finest k-mesh has 5,832 points. The directions' energies are summed on it by tetrahedra, which have no smearing but converge more slowly with the k-mesh. The density, the spin and orbital moments and the elements' shares have a Gaussian smearing of 0.1 eV. The PAW data and the cutoff, of 627 eV, are the defaults of the DFT code."]}, "run_times": {"this_property": ["r²SCAN single point (16 atoms, 216 k-points, spin-polarised): 60 s on 8 vCPUs (Intel Xeon).", "NumPy and SciPy, dipolar sum over the spin density: 6 s on 8 vCPUs (Intel Xeon).", "r²SCAN single point with force-theorem magnetic anisotropy, continued from the converged state, 2 runs (16 atoms, 216 k-points, spin-polarised): 26 min (1,728-point k-mesh for the non-self-consistent bands) and 36 min (5,832-point k-mesh for the non-self-consistent bands) on 8 vCPUs (Intel Xeon).", "Together these used 8.5 vCPU-hours."]}}